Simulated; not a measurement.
{"formula": "Ni2MnAl", "space_group": "Fm-3m", "property": "relaxed structure and formation energy", "method": {"name": "r²SCAN", "program": "dft", "known_error": "On magnetic metals in our tests, it missed measured formation enthalpies by 0.08 eV per atom and volumes by 2% on average."}, "notes": ["A learned potential took the relaxation's first steps, and DFT finished it. No distortion of lower symmetry was looked for, except any that an order of spins or orbitals brings, so the crystal may be unstable against one.", "The hull is built from a list of measured and predicted phases of these elements, in the same method. Most of those were relaxed by a learned potential and then loosely by DFT, which in a few left the potential's cell as it was.", "In our tests the cohesive energies of 22 transition metals missed by 0.4 eV per atom on average, and a compound carries its elements' errors in proportion.", "The states at the Fermi level are averaged over about 0.1 eV.", "r²SCAN can give a metal moments that are too large, or that the real one lacks, and can choose the wrong order."], "values": {"formation_energy_eV_per_atom": -0.5, "energy_above_hull_meV_per_atom": 0, "cohesive_energy_eV_per_atom": 4.53, "band_gap_eV": 0.0, "states_at_fermi_level_per_eV_per_atom": 0.77, "unenhanced_sommerfeld_coefficient_mJ_per_K2_per_mol_of_atoms": 1.81, "density_g_per_cm3": 6.91, "volume_Å3_per_atom": 11.98, "magnetic_order": "ferromagnetic", "kind_of_order_is_decided_in_this_method": true, "net_moment_μB_per_formula_unit": 4.79, "dimensions_of_bonding": 3, "is_polar": false, "nearest_neighbours_Å": {"Ni–Al": 2.5, "Ni–Mn": 2.5}, "neighbours": {"Ni": "4 Mn at 2.50 Å, 4 Al at 2.50 Å and 6 Ni at 2.88 Å", "Mn": "8 Ni at 2.50 Å and 6 Al at 2.88 Å", "Al": "8 Ni at 2.50 Å and 6 Mn at 2.88 Å"}, "lowest_mixture_of_other_formulas": [{"formula": "MnNi3Al2", "space_group": "P-3m1", "share_of_atoms": 0.75, "formation_energy_eV_per_atom": -0.551, "structure_is_from": "Alexandria"}, {"formula": "MnNi", "space_group": "Pm-3m", "share_of_atoms": 0.25, "formation_energy_eV_per_atom": -0.292, "structure_is_from": "the Materials Project"}], "energy_above_that_mixture_meV_per_atom": -14}, "measured": ["The measured magnetic order of its Mn atoms is ferromagnetic (quoted by Samanta et al., Journal of Physics D: Applied Physics, 2020).", "The measured Curie temperature of its Mn atoms is about 375 K (quoted by Samanta et al., Journal of Physics D: Applied Physics, 2020).", "A real order can be non-collinear, or repeat over a longer distance than any of the few arrangements that are calculated.", "Measured on Ni2MnAl (alloy, Pm-3m): formation enthalpy -128 kJ/mol (high-temperature direct reaction calorimetry).", "Measured on Ni2MnAl (alloy, Pm-3m): formation enthalpy -0.3317 eV/atom (high-temperature direct reaction calorimetry)."], "structure": {"cell": {"a": 5.766}, "sites": [["Ni", "8c", 0.25, 0.25, 0.25], ["Mn", "4a", 0, 0, 0], ["Al", "4b", 0.5, 0.5, 0.5]], "relaxed_in": "r²SCAN", "before_relaxation": {"source": "a calculated one from the Materials Project", "space_group": "Fm-3m", "cell": {"a": 5.765}, "sites": [["Ni", "8c", 0.25, 0.25, 0.25], ["Mn", "4a", 0, 0, 0], ["Al", "4b", 0.5, 0.5, 0.5]]}}, "notes_on_the_results": {"notes": ["The formation energy is relative to ferromagnetic fcc Ni, antiferromagnetic δ-Mn (lower in r²SCAN than its usual form) and fcc Al.", "Another structure of this formula, one built by analogy with a form of Ni₂MnGa, in space group I4/mmm, lies 4 meV per atom below the crystal, which counts as a tie, and has nearly the same volume.", "The relaxed crystal is itself among the listed phases, one from the Materials Project, and the Materials Project or the COD lists a sample in its space group."]}, "run_times": {"relaxation_and_ground_state": ["r²SCAN single point, 7 runs (spin-polarised): from 7 s (4 atoms, 6×6×6 k-mesh) to 40 s (16 atoms, 256 k-points, light settings) on 4 vCPUs, summing to 2.1 min.", "r²SCAN single point, 2 runs (16 atoms, spin-polarised): 11 s (432 k-points) and 16 s (256 k-points, light settings) on 16 vCPUs (AMD EPYC).", "r²SCAN relaxation (4 atoms, 9×9×9 k-mesh, spin-polarised, 4 steps): 20 s on 4 vCPUs (Intel Xeon).", "r²SCAN relaxation, 3 runs (spin-polarised): from 28 s (8 atoms, 500 k-points, 6 steps) to 2.0 min (16 atoms, 256 k-points, 5 steps) on 16 vCPUs, summing to 3.1 min.", "r²SCAN single point with band energies (4 atoms, 16×16×16 k-mesh, bands at 145 k-points, spin-polarised): 14 s on 4 vCPUs (AMD EPYC).", "Together these used 68 vCPU-minutes."]}}